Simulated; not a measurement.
{"formula": "CaLaRh4In2", "space_group": "P-6m2", "property": "relaxed structure and formation energy", "method": {"name": "r²SCAN", "program": "dft", "known_error": "On alloys and other crystals with few anions or none in our tests, it missed measured formation enthalpies by 0.05 eV per atom and volumes by 1.5% on average. Its competing phases and elements may have used any of our builds. Put on one zero, their energies agreed within 0.13 meV per atom in nine of ten, but about one magnetic run in fifty ended in another state."}, "notes": ["A learned potential took the relaxation's first steps, and DFT finished it. No distortion of lower symmetry was looked for, except any that an order of spins or orbitals brings, so the crystal may be unstable against one.", "The hull is built from a list of measured and predicted phases of these elements, in the same method. Most of those were relaxed by a learned potential and then loosely by DFT, which in a few left the potential's cell as it was.", "In our tests the cohesive energies of 22 transition metals missed by 0.4 eV per atom on average, and a compound carries its elements' errors in proportion.", "The states at the Fermi level are averaged over about 0.1 eV.", "A label such as Rh1 counts that element's sites, in the structure's order.", "Our list of phases has no other structure of this formula, so none was compared."], "structure": {"cell": {"a": 4.548, "c": 9.142}, "sites": [["Ca", "1a", 0, 0, 0], ["La", "1d", "1/3", "2/3", 0.5], ["Rh", "2g", 0, 0, 0.3309], ["Rh", "2h", "1/3", "2/3", 0.1887], ["In", "2i", "2/3", "1/3", 0.2399]], "relaxed_in": "r²SCAN", "before_relaxation": {"source": "a calculated one from the Open Quantum Materials Database", "space_group": "P-6m2", "cell": {"a": 4.588, "c": 9.076}, "sites": [["Ca", "1a", 0, 0, 0], ["La", "1d", "1/3", "2/3", 0.5], ["Rh", "2g", 0, 0, 0.3335], ["Rh", "2h", "1/3", "2/3", 0.1777], ["In", "2i", "2/3", "1/3", 0.2382]]}}, "values": {"formation_energy_eV_per_atom": -0.533, "energy_above_hull_meV_per_atom": 108, "cohesive_energy_eV_per_atom": 4.6, "band_gap_eV": 0.0, "states_at_fermi_level_per_eV_per_atom": 0.53, "unenhanced_sommerfeld_coefficient_mJ_per_K2_per_mol_of_atoms": 1.25, "density_g_per_cm3": 8.32, "volume_Å3_per_atom": 20.47, "magnetic_order": "none", "dimensions_of_bonding": 3, "is_polar": false, "nearest_neighbours_Å": {"Rh–In": 2.67, "La–Rh": 2.85, "Ca–Rh": 3.03}, "neighbours": {"Ca": "8 Rh (2 at 3.03 and 6 at 3.14 Å) and 6 In at 3.42 Å", "La": "8 Rh (2 at 2.85 and 6 at 3.05 Å) and 6 In at 3.54 Å", "Rh1": "3 In at 2.75 Å, 4 Rh (3 at 2.93 and 1 at 3.09 Å), 1 Ca at 3.03 Å and 3 La at 3.05 Å", "Rh2": "3 In at 2.67 Å, 1 La at 2.85 Å, 4 Rh (3 at 2.93 and 1 at 3.45 Å) and 3 Ca at 3.14 Å", "In": "6 Rh (3 at 2.67 and 3 at 2.75 Å), 3 Ca at 3.42 Å and 3 La at 3.54 Å [distorted icosahedron]"}, "lowest_mixture_of_other_formulas": [{"formula": "CaRh4In3", "space_group": "P4/mmm", "share_of_atoms": 0.333, "formation_energy_eV_per_atom": -0.547, "structure_is_from": "Alexandria"}, {"formula": "LaRh2", "space_group": "Fd-3m", "share_of_atoms": 0.292, "formation_energy_eV_per_atom": -0.731, "structure_is_from": "the Materials Project"}, {"formula": "CaRhIn", "space_group": "Pnma", "share_of_atoms": 0.25, "formation_energy_eV_per_atom": -0.614, "structure_is_from": "the Materials Project"}, {"formula": "La2Rh4In3", "space_group": "Cmce", "share_of_atoms": 0.125, "formation_energy_eV_per_atom": -0.739, "structure_is_from": "OQMD"}], "energy_above_that_mixture_meV_per_atom": 108}, "notes_on_the_results": {"notes": ["The formation energy is relative to fcc Ca, double hcp La, fcc Rh and tetragonal In.", "No lower state came from starting with parallel spins."]}, "run_times": {"relaxation_and_ground_state": ["The learned potential PET-MAD, first guess at the structure, which DFT may not use (8 atoms): 11 s on 4 vCPUs (AMD EPYC).", "r²SCAN single point, 5 runs (8 atoms): from 16 s (256 k-points, light settings) to 39 s (726 k-points) on 4 vCPUs (Intel Xeon), summing to 2.0 min.", "r²SCAN relaxation (8 atoms, 320 k-points, 7 steps): 45 s on 4 vCPUs (Intel Xeon).", "r²SCAN relaxation (8 atoms, 726 k-points, 6 steps): 11 s on 16 vCPUs (AMD EPYC).", "r²SCAN single point with band energies (8 atoms, 405 k-points, bands at 147 k-points): 8 s on 16 vCPUs (AMD EPYC).", "Together these used 17 vCPU-minutes."]}}